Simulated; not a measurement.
{"series": "Guests making the same hops into vacancies of amorphous Mo₂C, in which only the guest changes", "guest": "Pt", "host": "amorphous Mo₂C", "what": "One Pt atom on a site of Mo, hopping into a vacancy of that site's element beside it. A real glass needn't diffuse by vacancies, which can close up, above all when it's warm.", "method": "Plane-wave PAW DFT in our DFT code, in neutral cells at the host's own lattice, with a Gaussian smearing of 0.1 eV and no vibrational terms. r²SCAN relaxed the atoms to about 0.025 eV/Å, and ran climbing-image elastic bands to 0.06, at the one k-point (¼, ¼, ¼) and without the program's default test that a top has only one unstable direction. Its energies are single points with a search for lower electronic states, on a shifted 2×2×2 mesh, with a smooth cutoff centred on 570 eV, and are extrapolated to no smearing. PBEsol and RPBE have the same structures, scaled to the host's volume in that functional, with no relaxation or search of their own, so a very low barrier can come out negative. They start from r²SCAN's state, or for a foreign guest from V to Ni afresh, with a moment on it.", "search": "The learned potential PET-MAD-S 1.6 tried 24 random vacancies, each with up to three of its nearest like atoms. 24 stayed open at both ends of a hop with a barrier, and each took its easiest such hop. r²SCAN ran 12 of them for the host's own atom, and these are among those that it confirmed. So they aren't a fair sample of all its sites, and probably favour that atom over a guest. A guest starts from that atom's band. The potential also relaxed three bowed paths for it, and r²SCAN ran the lowest that went another way, if that was about as low. Other neighbours' hops, and the vacancy's way back round the guest, weren't tried.", "definitions": "The substitution energy is that of exchanging a host atom for the guest, with both elements as reservoirs. It and the binding count from any lower state to which the host relaxed once its atom was put back (host_settled_by_eV). A vacancy's formation energy is against its own element too. The binding is positive where the guest makes the vacancy cheaper to form. The barrier is the path's top over its start. The activation over the host's own atom is the guest's barrier, less that atom's on the same hop and less the binding. An element's reference is its crystal, relaxed in each functional: face-centred cubic Pt; body-centred cubic Mo. A rate is (kT/h) exp(−barrier/kT), with that prefactor assumed, for a guest that is already at the start. It ignores the hop back, and so is no rate of diffusion. Neighbours lie within 0.45 Å of the sum of the two covalent radii. Charges and volumes are Bader's, and are null where the program warned of unstable basins at or beside the guest, and for Be, whose charges proved erratic. Moments are Hirshfeld's, and in a host that is otherwise no magnet a small one on the cell alone may be an artefact. atoms_near lists those within 3.6 Å of the guest, by their x, y and z from it in Å. band is at the one k-point, and gives each image's distance of the guest from its start in Å, and its energy in eV. Of the other bands, an unfinished one was usually stopped as too high, so its top is no saddle, and one to no well ends under 0.05 eV below its top. band's_warnings are the program's own codes. estimated_change_at_a_relaxed_volume_eV comes from the pressures and the bulk modulus, and isn't included in any value.", "lab_check": "This sort of host hasn't been checked. In metallic glasses, changes between guests in the main method's mean activation over the host's own atom missed those in measured activation energies of diffusion by 105% of their size.", "known_errors": "Sites differ, and one guest's barriers in one host scatter by a median 60% of their mean. A missed path leaves a barrier too high. Twice as many bowed paths from another seed moved 48 barriers by a mean of 0.000 eV (0.0% of their mean size). Going from the one k-point to the mesh moved 1309 barriers of voids and vacancies by a mean of 0.05 eV (5% of their mean size), and a 3×3×3 mesh then moved 16 voids' barriers by a mean of 0.02 eV (1% of their mean size). VASP's r²SCAN, on the same structures, differed from 23 barriers by a mean of 0.005 eV (0.5% of their mean size). The test of a top's order left 13 voids' barriers unchanged, 12 of them in metallic glasses. Three more, in trial cells of nitrides, gave no comparison, as the repeat found a lower start. No larger cell was tried.", "the_host": {"cells": "3 periodic cells with no surface, chosen from four or five for a low energy and no strong Bragg peak, though so small a cell can be partly ordered or demixed. Learned potentials quenched them from the melt (NEP89, under 1 GPa, at about 40 and 200 K/ps). The learned PET-MAD-S 1.6 annealed each briefly and kept whichever of 470 or more local disturbances, swaps of unlike atoms among them, lowered it, and r²SCAN relaxed it to about zero stress. Such a glass can still settle further, and a deposited film can be more porous, less pure or crystalline.", "atoms_in_a_cell": {"C": 36, "Mo": 72}, "in_r²SCAN_without_spin": {"density_g_cm3": 9.02, "one_cell's_rough_bulk_modulus_GPa": 280, "states_at_the_Fermi_level_per_eV_and_atom": 0.53, "mean_Bader_charges_e": {"C": -1.48, "Mo": 0.74}}}, "over_the_hops": {"on_Mo_sites": {"substitution_energy_eV": {"count": 4, "mean": {"PBEsol": 0.26, "RPBE": 0.27}, "r²SCAN's_range": [-0.41], "r²SCAN's_standard_error": 0.43, "methods'_agreement_beyond_0.05_eV": {"on_each_member's_sign": {"agree": 4, "disagree": 0}, "on_each_pair's_order": {"agree": 5, "disagree": 0, "too_close_to_tell": 1}}}, "binding_to_the_vacancy_eV": {"count": 3, "mean": {"PBEsol": 0.46, "RPBE": 0.43}, "r²SCAN's_range": [0.27], "r²SCAN's_standard_error": 0.12, "methods'_agreement_beyond_0.05_eV": {"on_each_member's_sign": {"agree": 3, "disagree": 0}, "on_each_pair's_order": {"agree": 3, "disagree": 0}}}, "barrier_eV": {"count": 3, "mean": {"r²SCAN": 0.74, "PBEsol": 0.76}, "r²SCAN's_range": [0.68, 0.87], "r²SCAN's_standard_error": 0.06, "methods'_agreement_beyond_0.05_eV": {"on_each_member's_sign": {"agree": 3, "disagree": 0}, "on_each_pair's_order": {"agree": 2, "disagree": 0, "too_close_to_tell": 1}}}, "activation_over_the_host's_own_atom_eV": {"count": 3, "mean": {"PBEsol": -0.53}, "r²SCAN's_range": [0.29], "r²SCAN's_standard_error": 0.54, "methods'_agreement_beyond_0.05_eV": {"on_each_member's_sign": {"agree": 3, "disagree": 0}, "on_each_pair's_order": {"agree": 3, "disagree": 0}}}}}, "hops": [{"hop": 1, "cell": 1, "between_sites_of": "Mo", "barrier_eV": {"r²SCAN": 0.87, "PBEsol": 0.88, "RPBE": 0.87}, "end_over_start_eV": {"r²SCAN": 0.81, "PBEsol": 0.83, "RPBE": 0.83}, "substitution_energy_eV": {"r²SCAN": -0.35, "PBEsol": -0.36, "RPBE": -0.31}, "binding_to_the_vacancy_eV": {"r²SCAN": 0.27, "PBEsol": 0.27}, "activation_over_the_host's_own_atom_eV": {"r²SCAN": 0.29, "PBEsol": 0.37, "RPBE": 0.28}, "barrier_of_the_host's_own_atom_eV": {"r²SCAN": 0.32, "RPBE": 0.34}, "vacancy's_formation_energy_with_no_guest_eV": {"r²SCAN": 1.56, "PBEsol": 1.97, "RPBE": 1.5}, "log10_of_the_hop's_rate_per_s": {"100 °C": {"r²SCAN": 1.1, "PBEsol": 1.0, "RPBE": 1.2, "spread": 0.2}, "400 °C": {"r²SCAN": 6.6, "PBEsol": 6.5, "RPBE": 6.6, "spread": 0.1}}, "in_r²SCAN": {"with_no_vacancy": {"distance_from_the_site_Å": 0.3, "neighbours": {"C": {"count": 1, "shortest_Å": 2.29, "mean_Å": 2.29}, "Mo": {"count": 9, "shortest_Å": 2.58, "mean_Å": 2.75}}, "charge_e": -1.09, "volume_Å³": 18.8, "moment_μB": 0.0}, "at_the_start": {"neighbours": {"C": {"count": 1, "shortest_Å": 2.09, "mean_Å": 2.09}, "Mo": {"count": 9, "shortest_Å": 2.62, "mean_Å": 2.86}}, "charge_e": -0.86, "volume_Å³": 20.6, "moment_μB": 0.0, "atoms_near": "C 0.71 0.91 1.74; Mo 1.93 -1.77 -0.05; Mo -0.17 1.73 -2.05; Mo -1.71 -0.61 -2.07; Mo 1.81 2.09 -0.01; Mo 0.38 -1.31 2.42; Mo -0.86 -2.71 0.27; Mo 1.66 -0.36 -2.30; C -2.49 -1.54 -0.39; Mo -2.57 -0.78 1.67; Mo 2.64 0.21 1.95; C -1.67 2.73 -0.94"}, "at_the_top": {"neighbours": {"C": {"count": 2, "shortest_Å": 2.01, "mean_Å": 2.2}, "Mo": {"count": 7, "shortest_Å": 2.66, "mean_Å": 2.97}}, "charge_e": -0.46, "volume_Å³": 20.2, "moment_μB": 0.0, "atoms_near": "C 1.36 0.21 1.46; C -1.05 1.86 -1.10; Mo 0.49 0.97 -2.43; Mo 2.42 1.41 -0.36; Mo -2.02 -1.46 1.38; Mo -1.10 -1.34 -2.39; Mo 0.91 -1.95 2.07; C -1.93 -2.23 -0.71; Mo 0.16 3.18 -0.18; Mo 2.35 -2.35 -0.41; Mo -0.29 -3.36 -0.05; Mo 1.60 2.31 1.97; Mo -2.53 1.01 -2.12; C -0.88 -1.19 3.17; Mo 0.43 0.46 3.45; C -2.56 1.94 1.54"}, "moving_most_across_the_top": "the guest", "at_the_end": {"neighbours": {"C": {"count": 2, "shortest_Å": 2.0, "mean_Å": 2.09}, "Mo": {"count": 8, "shortest_Å": 2.69, "mean_Å": 3.01}}, "charge_e": -0.36, "volume_Å³": 19.9, "moment_μB": 0.0}, "jump_Å": 1.38, "neighbours_left_behind": 4, "other_atoms_that_moved_over_1_Å": [], "band": [[0.0, 0.0], [0.0, 0.02], [0.3, 0.28], [0.6, 0.71], [0.9, 0.94], [1.2, 0.87], [1.4, 0.85]], "moved_with_spin": false, "rise_in_the_cell's_pressure_from_start_to_top_GPa": -0.43, "estimated_change_at_a_relaxed_volume_eV": {"barrier": -0.02}}}, {"hop": 2, "cell": 1, "between_sites_of": "Mo", "doubts": ["Some of these results are doubtful; see the notes after them."], "barrier_eV": {"r²SCAN": 0.68, "PBEsol": 0.82, "RPBE": 0.61}, "end_over_start_eV": {"PBEsol": 0.21}, "binding_to_the_vacancy_eV": {"PBEsol": 0.71, "RPBE": 0.62}, "activation_over_the_host's_own_atom_eV": {"PBEsol": -1.46, "RPBE": -1.57}, "barrier_of_the_host's_own_atom_eV": {"r²SCAN": 1.57, "PBEsol": 1.57, "RPBE": 1.57}, "vacancy's_formation_energy_with_no_guest_eV": {"r²SCAN": 2.3, "PBEsol": 2.8, "RPBE": 2.22}, "log10_of_the_hop's_rate_per_s": {"100 °C": {"r²SCAN": 3.8, "PBEsol": 1.9, "RPBE": 4.6, "spread": 2.7}, "400 °C": {"r²SCAN": 8.1, "PBEsol": 7.0, "RPBE": 8.6, "spread": 1.6}}, "in_r²SCAN": {"with_no_vacancy": {"distance_from_the_site_Å": 0.2, "neighbours": {"C": {"count": 2, "shortest_Å": 2.07, "mean_Å": 2.12}, "Mo": {"count": 10, "shortest_Å": 2.75, "mean_Å": 2.88}}, "charge_e": -0.54, "volume_Å³": 17.1, "moment_μB": 0.0}, "at_the_start": {"neighbours": {"C": {"count": 2, "shortest_Å": 2.18, "mean_Å": 2.18}, "Mo": {"count": 9, "shortest_Å": 2.73, "mean_Å": 2.94}}, "charge_e": -0.42, "volume_Å³": 18.8, "moment_μB": 0.0}, "at_the_top": {"neighbours": {"C": {"count": 2, "shortest_Å": 2.03, "mean_Å": 2.13}, "Mo": {"count": 6, "shortest_Å": 2.77, "mean_Å": 2.91}}, "charge_e": -0.26, "volume_Å³": 19.9, "moment_μB": 0.0}, "moving_most_across_the_top": "the guest", "at_the_end": {"neighbours": {"C": {"count": 3, "shortest_Å": 2.2, "mean_Å": 2.24}, "Mo": {"count": 11, "shortest_Å": 2.86, "mean_Å": 3.01}}, "charge_e": -0.37, "volume_Å³": 18.6, "moment_μB": 0.0}, "jump_Å": 2.39, "neighbours_left_behind": 6, "other_atoms_that_moved_over_1_Å": [], "band": [[0.0, 0.0], [0.1, 0.1], [0.4, 0.37], [1.1, 0.68], [1.7, 0.4], [2.1, 0.21], [2.3, 0.22], [2.4, 0.17]], "moved_with_spin": false, "rise_in_the_cell's_pressure_from_start_to_top_GPa": 0.68, "estimated_change_at_a_relaxed_volume_eV": {"barrier": 0.0}}, "notes_on_the_results": {"doubts": ["At the start, a host atom lies over 1 Å from its place in the hop of the host's own atom."]}}, {"hop": 3, "cell": 2, "between_sites_of": "Mo", "barrier_eV": {"r²SCAN": 0.68, "PBEsol": 0.59, "RPBE": 0.57}, "end_over_start_eV": {"r²SCAN": 0.14, "PBEsol": 0.14, "RPBE": 0.15}, "substitution_energy_eV": {"r²SCAN": -0.41, "PBEsol": -0.41, "RPBE": -0.38}, "binding_to_the_vacancy_eV": {"r²SCAN": 0.47, "PBEsol": 0.42, "RPBE": 0.42}, "activation_over_the_host's_own_atom_eV": {"PBEsol": -0.51, "RPBE": -0.63}, "barrier_of_the_host's_own_atom_eV": {"r²SCAN": 0.85, "PBEsol": 0.68, "RPBE": 0.78}, "vacancy's_formation_energy_with_no_guest_eV": {"r²SCAN": 2.46, "PBEsol": 2.88, "RPBE": 2.36}, "log10_of_the_hop's_rate_per_s": {"100 °C": {"r²SCAN": 3.7, "PBEsol": 4.9, "RPBE": 5.1, "spread": 1.4}, "400 °C": {"r²SCAN": 8.1, "PBEsol": 8.7, "RPBE": 8.8, "spread": 0.7}}, "in_r²SCAN": {"with_no_vacancy": {"distance_from_the_site_Å": 0.2, "neighbours": {"C": {"count": 1, "shortest_Å": 2.21, "mean_Å": 2.21}, "Mo": {"count": 10, "shortest_Å": 2.58, "mean_Å": 2.83}}, "charge_e": -0.92, "volume_Å³": 18.6, "moment_μB": 0.0}, "at_the_start": {"neighbours": {"C": {"count": 1, "shortest_Å": 2.23, "mean_Å": 2.23}, "Mo": {"count": 9, "shortest_Å": 2.55, "mean_Å": 2.85}}, "charge_e": -0.81, "volume_Å³": 20.7, "moment_μB": 0.0, "atoms_near": "C 2.21 0.28 0.15; Mo -2.48 -0.13 0.60; C -0.31 0.04 2.65; Mo 1.63 -0.62 2.14; Mo 0.07 2.43 -1.35; Mo 2.01 -1.91 -0.20; Mo 1.91 -0.06 -2.11; Mo -1.80 0.31 -2.25; Mo -0.99 -1.99 1.88; Mo 1.69 2.05 1.33; C 0.18 1.04 -2.89; Mo -0.87 2.12 2.15; C -3.03 -0.98 -1.12; C 0.16 3.34 0.67"}, "at_the_top": {"neighbours": {"Mo": {"count": 8, "shortest_Å": 2.53, "mean_Å": 2.86}}, "charge_e": -0.8, "volume_Å³": 21.3, "moment_μB": 0.0}, "moving_most_across_the_top": "the guest", "at_the_end": {"neighbours": {"C": {"count": 2, "shortest_Å": 2.25, "mean_Å": 2.29}, "Mo": {"count": 9, "shortest_Å": 2.67, "mean_Å": 2.96}}, "charge_e": -0.59, "volume_Å³": 20.2, "moment_μB": 0.0}, "jump_Å": 2.13, "neighbours_left_behind": 5, "other_atoms_that_moved_over_1_Å": [], "band": [[0.0, 0.0], [0.0, 0.01], [0.4, 0.27], [0.8, 0.62], [1.2, 0.46], [1.6, 0.28], [1.9, 0.21], [2.0, 0.17], [2.1, 0.14]], "moved_with_spin": false, "rise_in_the_cell's_pressure_from_start_to_top_GPa": -0.31, "estimated_change_at_a_relaxed_volume_eV": {"barrier": -0.01}}}, {"hop": 4, "cell": 3, "between_sites_of": "Mo", "no_barrier": "The guest hardly rests at its start, as its path rises by under 0.05 eV, on the band or in the single points.", "no_binding": "The pair falls from its start with hardly any barrier, so that is no resting place.", "substitution_energy_eV": {"r²SCAN": 0.3, "PBEsol": 0.28, "RPBE": 0.31}, "barrier_of_the_host's_own_atom_eV": {"r²SCAN": 0.75, "PBEsol": 0.71, "RPBE": 0.61}, "vacancy's_formation_energy_with_no_guest_eV": {"r²SCAN": 1.33, "PBEsol": 1.71, "RPBE": 1.27}, "in_r²SCAN": {"with_no_vacancy": {"distance_from_the_site_Å": 0.3, "neighbours": {"C": {"count": 1, "shortest_Å": 2.37, "mean_Å": 2.37}, "Mo": {"count": 10, "shortest_Å": 2.57, "mean_Å": 2.79}}, "charge_e": -0.99, "volume_Å³": 17.9, "moment_μB": 0.0}, "at_the_start": {"neighbours": {"C": {"count": 1, "shortest_Å": 2.46, "mean_Å": 2.46}, "Mo": {"count": 9, "shortest_Å": 2.58, "mean_Å": 2.76}}, "charge_e": -0.96, "volume_Å³": 18.6, "moment_μB": 0.0}}}], "run_times": ["r²SCAN relaxations and elastic bands in our DFT code, for a hop into a vacancy, 4 runs (107 atoms): 26 to 34 s each on one H200.", "searches for lower electronic states, and single points in r²SCAN, PBEsol and RPBE, in our DFT code, 7 runs (107 to 108 atoms): 843 to 3,350 s each on 16 vCPUs (AMD EPYC).", "a search for paths on the learned potential PET-MAD-S 1.6, 4 runs (107 atoms): 87 to 492 s each on 4 vCPUs (AMD EPYC, Intel Xeon).", "r²SCAN relaxations and elastic bands in our DFT code, for a hop into a vacancy, 4 runs (107 atoms): 26 to 63 s each on one H100.", "searches for lower electronic states, and single points in r²SCAN, PBEsol and RPBE, in our DFT code, 8 runs (107 to 108 atoms): 32 to 96 s each on one H100.", "r²SCAN relaxations in our DFT code, of a guest on the host's site, 4 runs (108 atoms): 128 to 237 s each on 8 vCPUs (AMD EPYC 9755).", "r²SCAN relaxation of an element's crystal in our DFT code, 2 runs (1 atoms): 10 to 17 s each on 8 vCPUs (AMD EPYC).", "PBEsol relaxation of an element's crystal in our DFT code, 2 runs (1 atoms): 7 to 13 s each on 8 vCPUs (AMD EPYC).", "RPBE relaxation of an element's crystal in our DFT code, 2 runs (1 atoms): 7 to 13 s each on 8 vCPUs (AMD EPYC)."]}